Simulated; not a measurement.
{"formula": "Ti5B6", "space_group": "Cmmm", "property": "a calculation that gave no result", "of": {"calculation": "a search for hops in a learned potential", "settings": {"ion": "B", "by": "interstitial"}}, "method": {"name": "a search for hops in a learned potential, for the crystal as relaxed in r²SCAN", "program": "UPET 0.3.1, and the DFT code"}, "structure": {"cell": {"a": 3.037, "b": 22.204, "c": 3.265}, "sites": [["Ti", "2a", 0, 0, 0], ["Ti", "4i", 0, 0.3857, 0], ["Ti", "4j", 0, 0.1948, 0.5], ["B", "4i", 0, 0.2722, 0], ["B", "4j", 0, 0.0816, 0.5], ["B", "4j", 0, 0.4603, 0.5]], "relaxed_in": "r²SCAN", "starting_structure": "a calculated one, made by putting other elements into a structure from the Materials Project or the Crystallography Open Database and relaxing it with the learned potential PET-OMat"}, "ground_state": {"method": "r²SCAN", "program": "dft", "energy_above_hull_meV_per_atom": 3, "magnetic_order": "none"}, "notes_on_the_results": {"notes": ["No barrier is given for interstitial B, since the search in the learned potential failed to reach the saddle of a hop that may decide the barrier, and a second search, in PET-OMat, gave no sound path either. So DFT had no sound path to calculate. The search ran in the learned potential PET-MAD, in a supercell of 99 atoms that repeats every 9.1 Å, with the crystal's lattice held. The interstitial and its saddles were then relaxed again in a cell of 297 atoms (13.4 Å), whose energies are given. The interstitial can rest in several forms. Form A is at (0.50, 0.18, 0.00), with 1 B at 1.53 Å and 1 Ti at 1.86 Å. Form B, which is 0.06 eV higher, is at (0.50, 0.31, 0.00), with 3 B at 1.72 to 1.82 Å and 4 Ti at 1.96 to 2.19 Å. Form C, which is 0.11 eV higher, is at (0.00, 0.13, 0.50), with 1 B at 1.52 Å and 1 Ti at 1.86 Å. Form D, which is 0.28 eV higher, is at (0.50, 0.19, 0.50), with 2 B at 1.72 Å and 2 Ti at 1.91 Å. Energies are counted from the interstitial's lowest form. The interstitial's lowest hops are one from form B to form B, in which 2 atoms move together, by 1.90 and 1.77 Å, with its saddle at 1.17 eV; one from form A to form B, in which 2 atoms move together, by 1.90 and 1.05 Å, at 1.17 eV; one from form A to form B, in which 2 atoms move together, by 3.21 and 1.90 Å, at 1.18 eV; one from form A to form B, in which 2 atoms move together, by 3.58 and 1.05 Å, at 1.18 eV; one from form A to form A, in which 2 atoms move together, by 3.21 and 2.54 Å, at 1.18 eV. Of 40 candidate hops, 26 were followed to a saddle. As the potential relaxes them, without DFT, the hops that it followed to a saddle cross the crystal along a at 1.17 eV, which is at best an upper limit. That figure doesn't count as a value. Halfway along, and roughly relaxed by the potential in the smaller cell, one hop whose saddle wasn't reached lies at 0.70 eV. The search broke down there, so that is no result. Its band had its highest image at 6.43 eV when given up, which is no result either. The search was then repeated with PET-OMat as the potential. As the potential relaxes them, without DFT, the hops that it followed to a saddle cross the crystal along a at 0.83 eV, which is at best an upper limit. That figure doesn't count as a value. Halfway along, and roughly relaxed by the potential in the smaller cell, one hop whose saddle wasn't reached lies at 0.64 eV. The search broke down there, so that is no result. Its band had its highest image at 27.01 eV when given up, which is no result either. Every barrier, place, length and energy here, but the perfect crystal's, comes from structures that the learned potential relaxed and DFT didn't. Fixed settings of the search for hops, unless a run says otherwise: BFGS relaxes the defect's forms to 0.015 eV/Å or for 150 steps, whichever comes first. Each hop is first relaxed halfway along, in up to 5 of the roomiest ways past the atoms in between. Only hops that may bear on a barrier, and a few more, get a band, by one of those ways. Another way gets one only if its middle lies below that band's top, so a lower way can be missed. A band starts with 5 to 9 images between its ends, and has springs of 1 eV/Å² and the improved tangent. FIRE moves it to 0.3 eV/Å or for 25 steps, and then, with its top image climbing and looser limits for the others, to 0.04 eV/Å or for 80 steps. A band that passes a resting place is split there. A top image that hasn't settled is then moved on its own, by BFGS. A hop is given up if its ends relax to other places, if over 0.12 eV/Å is left on its top image, or if an atom jumps over 2.2 Å between images. In a larger cell BFGS relaxes each form and saddle to 0.01 eV/Å or for 110 steps, with a saddle kept from moving along its unstable mode, or along its band if none is found. It counts as lost there if its fastest atom's distance to one of its 4 nearest neighbours changes by over 0.3 Å. Any band still running 120 minutes into the search is stopped, and so is any relaxation at 180 minutes. Fixed settings of the denser bands in PET-MAD: up to 12 hops that still have no saddle, and may decide the easiest path or the barrier that was asked for, get such bands from two starts, and keep the lower. Those have 7 to 35 images between their ends, whatever number the run has set, and springs of 5 eV/Å². FIRE moves them whole for up to 250 steps, and only then do their top images climb, by BFGS. They are given up 220 minutes into the search, and in this potential the search's other two limits on time are 180 minutes longer than usual. Within one search, any second potential only recalculates the energies, with no atom moved, and its figures aren't given here."]}, "run_times": {"this_calculation": ["The learned potential PET-MAD, relaxations and nudged elastic bands for an interstitial's hops, then single points of the smaller cell in PET-OMat (100 atoms, at least 26 paths, minima and saddles relaxed again with 298 atoms): 4.7 h on 16 vCPUs (AMD EPYC).", "The learned potential PET-OMat, relaxations and nudged elastic bands for an interstitial's hops, then single points of the smaller cell in PET-MAD (100 atoms, at least 30 paths, minima and saddles relaxed again with 298 atoms): 4.4 h on 16 vCPUs (AMD EPYC).", "Together these used 146 vCPU-hours."]}}